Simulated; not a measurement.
{"formula": "C3H4AgN3", "space_group": "Pna2_1", "property": "electric field gradients and quadrupole couplings", "method": {"name": "r²SCAN+rVV10", "program": "dft", "known_error": "In our tests on 74 crystals, 83 quadrupole couplings of various elements lay typically 10% from the measured ones, and within 25% four times in five, though small ones can be far off."}, "notes": ["The gradients are for atoms at rest. Vzz is the tensor's principal value of largest size. A coupling is the size of eQVzz/h, for the isotope's tabulated quadrupole moment Q (Stone, IAEA, INDC(NDS)-0833, 2021). A site's number counts its element's sites in the structure's order.", "Our tests had no ²H, and no ¹⁴N in a molecule. Where water or a CH₃, NH₃ or NH₄ group turns, a measured coupling is an average, and can be far smaller.", "The remaining notes are on the crystal's structure and ground state.", "The gap in r²SCAN+rVV10 is typically 20 to 30% too narrow, by our tests."], "caution": "Some of these results are doubtful; see the notes after them.", "values": {"sites": {"Ag": {"Vzz_1e21_V_per_m2": 23.9, "asymmetry": 0.1}, "C1": {"Vzz_1e21_V_per_m2": 0.69, "asymmetry": 0.56}, "C2": {"Vzz_1e21_V_per_m2": -1.4, "asymmetry": 0.79}, "C3": {"Vzz_1e21_V_per_m2": -1.5, "asymmetry": 0.65}, "N1": {"Vzz_1e21_V_per_m2": 6.5, "asymmetry": 0.78, "Vzz_axis": "at 54° to its shortest bond (to C)", "isotope": "14N", "quadrupole_coupling_size_MHz": 3.21, "highest_NQR_line_MHz": 3.03}, "N2": {"Vzz_1e21_V_per_m2": 6.34, "asymmetry": 0.89, "Vzz_axis": "at 54° to its shortest bond (to C)", "isotope": "14N", "quadrupole_coupling_size_MHz": 3.13, "highest_NQR_line_MHz": 3.04}, "N3": {"Vzz_1e21_V_per_m2": -4.52, "asymmetry": 0.59, "Vzz_axis": "at 50° to its shortest bond (to C)", "isotope": "14N", "quadrupole_coupling_size_MHz": 2.23, "highest_NQR_line_MHz": 2.0}, "H1": {"Vzz_1e21_V_per_m2": 2.81, "asymmetry": 0.04, "isotope": "2H", "quadrupole_coupling_size_MHz": 0.194, "highest_NQR_line_MHz": 0.147}, "H2": {"Vzz_1e21_V_per_m2": 2.79, "asymmetry": 0.03, "isotope": "2H", "quadrupole_coupling_size_MHz": 0.193, "highest_NQR_line_MHz": 0.146}, "H3": {"Vzz_1e21_V_per_m2": 2.78, "asymmetry": 0.02, "isotope": "2H", "quadrupole_coupling_size_MHz": 0.192, "highest_NQR_line_MHz": 0.145}, "H4": {"Vzz_1e21_V_per_m2": 3.01, "asymmetry": 0.09, "isotope": "2H", "quadrupole_coupling_size_MHz": 0.208, "highest_NQR_line_MHz": 0.16}}}, "structure": {"cell": {"a": 11.099, "b": 11.024, "c": 3.505}, "sites": [["Ag", "4a", 0.1149, 0.0998, 0], ["C", "4a", 0.0702, 0.6379, 0.345], ["C", "4a", 0.1316, 0.7443, 0.5128], ["C", "4a", 0.236, 0.3598, 0.2431], ["N", "4a", 0.0765, 0.8478, 0.5953], ["N", "4a", 0.1627, 0.9233, 0.7435], ["N", "4a", 0.25, 0.7473, 0.6023], ["H", "4a", 0.014, 0.3334, 0.7122], ["H", "4a", 0.0494, 0.5699, 0.5627], ["H", "4a", 0.1284, 0.5954, 0.1331], ["H", "4a", 0.1518, 0.3954, 0.347]], "relaxed_in": "r²SCAN+rVV10", "starting_structure": "a measured one from the Crystallography Open Database"}, "ground_state": {"method": "r²SCAN+rVV10", "program": "dft", "energy_above_hull_meV_per_atom": 216, "magnetic_order": "none"}, "notes_on_the_results": {"notes": ["By Löwdin's projections, N1's p orbital along the axis of Vzz holds 1.03 electrons, and the two across it 1.42 each on average; N2's p orbital along the axis of Vzz holds 1.03 electrons, and the two across it 1.41 each on average; N3's p orbital along the axis of Vzz holds 1.54 electrons, and the two across it 1.24 each on average. These counts move charge from anions to cations, so they compare only between sites with like neighbours, and to about 0.03 electron. In our tests such counts followed large changes of a gradient, but not always those of about 10%.", "Where the asymmetry is near 1, Vzz's sign and axis say little.", "The remaining notes are on the crystal's structure and ground state.", "Its volume ends 8% smaller and its cell's c ends 8% shorter than in the measured structure from which it began."]}, "run_times": {"this_property": ["r²SCAN+rVV10 single point with electric field gradients (44 atoms, 108 k-points): 21 s on 16 vCPUs (AMD EPYC).", "r²SCAN+rVV10 single point (44 atoms, 108 k-points): 36 s on 16 vCPUs (AMD EPYC).", "Together these used 15 vCPU-minutes."]}}